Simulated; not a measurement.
{"formula": "Tl2Nb3Br9", "space_group": "C2/m", "property": "lattice thermal conductivity", "of": {"temperature_K": 600}, "method": {"name": "the phonons' Boltzmann equation with three-phonon, four-phonon and isotope scattering, and wave-like tunnelling between branches, on forces from r²SCAN+rVV10", "program": "The DFT code, phono3py 4.13 and FourPhonon 1.3, with our own scripts for the force constants", "known_error": "In our test of r²SCAN near 300 K on 7 crystals with such strongly damped phonons, it was typically a factor of 1.4 from the measured value, and mostly too low."}, "notes": ["The conductivity is a mean over directions, for the perfect lattice as it is at 0 K, whether or not that survives to this temperature.", "The force constants were fitted to the forces in 70 randomly displaced supercells, with Born charges found by perturbation theory with r²SCAN.", "The strongest bonds set the cubic forces' share, which says little of a loosely held atom.", "The carriers' medians are weighted by the heat that each mode carries, and that of the free path needn't be the product of the other two. These medians follow whichever modes still carry the heat, so more scattering can raise them.", "Branches are counted from the lowest at each wavevector.", "The phonons' mesh has 210 wavevectors, and a listed mode's share of the heat is that of all its equivalent wavevectors together. The modes nearest Γ also stand for the longer waves that the mesh misses, so their shares, and those of the lowest frequencies, depend on the mesh. The four-phonon rates are sampled at random, so the lifetime and share of a mode that is scattered mostly that way can be far off.", "Tunnelling between branches is in the conductivity, and is left out of the shares of the heat and of the medians.", "An element's sites are numbered in the order in which the structure lists them.", "Wavevectors q are in the reciprocal axes of the conventional cell.", "The vibrations are calculated without spin–orbit coupling, which can shift them with such heavy atoms."], "caution": "Some of these results are doubtful; see the notes after them.", "values": {"conductivity_W_per_m_K": 0.26, "conductivity_by_axis_W_per_m_K": {"a": 0.29, "b": 0.22, "c": 0.26}, "principal_conductivities_W_per_m_K": [0.22, 0.25, 0.29], "isotopically_pure_conductivity_W_per_m_K": 0.26, "conductivity_in_100_nm_grains_W_per_m_K": 0.24, "conductivity_by_axis_within_one_100_nm_grain_W_per_m_K": {"a": 0.27, "b": 0.21, "c": 0.24}, "frequency_below_which_heat_is_carried_in_100_nm_grains_cm-1": {"50%": 16, "90%": 44}, "percent_of_heat_by_the_lowest_three_branches_in_100_nm_grains": 76, "lattice_thermal_diffusivity_mm2_per_s": 0.18, "isochoric_heat_capacity_MJ_per_m3_K": 1.43, "heat_carriers": {"median_free_path_nm": 7.3, "median_speed_km_per_s": 1.2, "median_lifetime_ps": 5.5, "percent_of_heat_capacity_that_carries_half_the_heat": 0.48}, "frequency_below_which_heat_is_carried_cm-1": {"50%": 16, "90%": 41}, "percent_of_heat_by_frequency_cm-1": {"0 to 20": 70, "20 to 40": 20, "40 to 60": 4, "60 to 80": 0, "80 to 100": 1, "100 to 120": 2, "over 120": 3}, "percent_of_heat_by_branch": {"1": 28, "2": 30, "3": 20, "4": 4, "5": 3, "6": 2, "7 to 84": 14}, "modes_that_carry_the_most_heat": [{"branch": 1, "at": "q = (0, 1/3, 1/7)", "equivalent_wavevectors": 4, "frequency_cm-1": 11, "speed_km_per_s": 1.6, "lifetime_ps": 12, "percent_of_heat": 4.2}, {"branch": 3, "at": "q = (0, 0, 1/7)", "equivalent_wavevectors": 2, "frequency_cm-1": 14, "speed_km_per_s": 2.5, "lifetime_ps": 10, "percent_of_heat": 3.6}, {"branch": 3, "at": "q = (1/5, 0, 0)", "equivalent_wavevectors": 2, "frequency_cm-1": 16, "speed_km_per_s": 2.2, "lifetime_ps": 9.5, "percent_of_heat": 3.2}, {"branch": 2, "at": "q = (1/5, 1/3, 0)", "equivalent_wavevectors": 4, "frequency_cm-1": 13, "speed_km_per_s": 1.6, "lifetime_ps": 9.5, "percent_of_heat": 3.0}, {"branch": 2, "at": "q = (0, 0, 1/7)", "equivalent_wavevectors": 2, "frequency_cm-1": 6, "speed_km_per_s": 1.0, "lifetime_ps": 50, "percent_of_heat": 2.8}, {"branch": 2, "at": "q = (0, 1/3, 1/7)", "equivalent_wavevectors": 4, "frequency_cm-1": 13, "speed_km_per_s": 1.4, "lifetime_ps": 10, "percent_of_heat": 2.5}, {"branch": 2, "at": "q = (0, 1/3, 0)", "equivalent_wavevectors": 2, "frequency_cm-1": 11, "speed_km_per_s": 1.4, "lifetime_ps": 14, "percent_of_heat": 2.3}, {"branch": 3, "at": "q = (1/5, 0, −1/7)", "equivalent_wavevectors": 2, "frequency_cm-1": 14, "speed_km_per_s": 2.1, "lifetime_ps": 7.0, "percent_of_heat": 2.1}], "heat_capacity_weighted_anharmonic_linewidth_percent_of_frequency": 7.0, "cubic_forces_at_classical_thermal_displacements_percent_of_harmonic": 25, "four_phonon_percent_of_heat_carrying_phonons_scattering": 24, "tunnelling_percent_of_conductivity": 50}, "structure": {"cell": {"a": 11.175, "b": 16.192, "c": 10, "beta": 117.56}, "sites": [["Tl", "8j", 0.097, 0.1541, 0.3353], ["Nb", "4i", 0.3978, 0, 0.1311], ["Nb", "8j", 0.1304, 0.4092, 0.1392], ["Br", "4g", 0, 0.2767, 0], ["Br", "4i", 0.1752, 0, 0.6578], ["Br", "4i", 0.258, 0, 0.3016], ["Br", "8j", 0.0356, 0.3881, 0.3299], ["Br", "8j", 0.1936, 0.2161, 0.6736], ["Br", "8j", 0.2167, 0.1126, 0.9906]], "relaxed_in": "r²SCAN+rVV10", "starting_structure": "a measured one from the Crystallography Open Database"}, "ground_state": {"method": "r²SCAN+rVV10", "program": "dft", "energy_above_hull_meV_per_atom": 0, "magnetic_order": "none"}, "notes_on_the_results": {"notes": ["The direction of the lowest principal value lies along b.", "The conductivity would be 19% higher without four-phonon scattering, and unchanged in the relaxation-time approximation.", "Our own correction for the longest sound waves, which phono3py's mesh samples poorly, gives 9% of the conductivity.", "The grains' walls are taken to scatter every phonon. The conductivity in grains includes 0.13 W/(m K) of tunnelling, which was calculated again with the walls' scattering added to the modes' widths. The values by axis within one grain include tunnelling.", "Tunnelling isn't calculated again for the mean values without four-phonon scattering and with one isotope of each element, but is held at 0.13 W/(m K).", "By the fitted force constants, the lowest optical mode at Γ is 25 cm⁻¹, with 68% of its kinetic energy on Tl and 30% on Br (13% on Br5); and the lowest mode of the waves that double the cell, at q = (0, 0, 1/2), is 13 cm⁻¹, moving the atoms mostly along b, with 51% of its kinetic energy on Br (13% on Br6 and 11% on Br5), 28% on Tl and 21% on Nb (14% on Nb2). Under 40 cm⁻¹ the fit can be off by tens of cm⁻¹, and can hide a weak instability. A mode can be low because its atoms are heavy, so these shares needn't show which atom is held most loosely.", "At 600 K its phonons are strongly damped. Heat then also shifts their frequencies, which is left out, and can change the value by a third or more.", "A separate calculation of its harmonic spectrum, by frozen waves, found no imaginary mode at its own wavevectors.", "The remaining notes are on the crystal's structure and ground state.", "At its size, the gap in r²SCAN+rVV10 is typically 20 to 40% too narrow, by our tests, and can be under half the real one."]}, "run_times": {"this_property": ["Drawing of randomly displaced supercells: 2 s on 4 vCPUs (AMD EPYC).", "r²SCAN+rVV10 single point, 74 runs: from 9 s (140 atoms, 1 k-point) to 2.2 min (140 atoms, 2×2×2 k-mesh) on 16 vCPUs, summing to 45 min.", "r²SCAN DFPT permittivity and Born charges with their ground state (28 atoms, 36 k-points, further k-points of its own for the field's response): 2.0 min on 16 vCPUs (Intel Xeon).", "phono3py and FourPhonon, phonon Boltzmann transport with three-phonon scattering and randomly sampled four-phonon processes, after a fit of force constants to given forces (28 atoms, 210 three-phonon q-points): 13 min on 16 vCPUs (AMD EPYC).", "Together these used 16 vCPU-hours."]}}